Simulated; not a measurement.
{"material": "amorphous SiO₂/largely crystalline HfO₂ with an oxide layer of 75% Sn and 25% Ge", "family": "dipole layers between amorphous silica and largely crystalline hafnia", "design": {"dopant": "Sn", "codopant": "Ge", "share": 25}, "added_cations_1e14_per_cm2": {"Ge": 1.81, "Sn": 5.44}, "method": "Learned potentials made this structure. NEP89 quenched the two films, and PET-MAD relaxed them, and then, with every mass set to 25 u, melted the middle of the stack at 5000 K, held it at 3200 K for 4.5 ps, cooled it to 1400 K in 9 ps and then to 100 K, and relaxed it. r²SCAN at 500 eV (PAW, Γ point, dipole correction) then relaxed it for up to 12 steps, towards 0.12 eV/Å. Atoms tagged 0 stayed where the potentials put them, and those tagged 2 moved as one body. The undoped stacks' and crystalline oxides' values were calculated beforehand in the DFT code, with the same PAW files. A threshold shift is the vacuum step of a blank, which is the same stack with a layer of HfO₂, less this stack's.", "check_against_measurements": "This method missed its check: for six elements, differences between mean shifts were 0.32 V off, where 0.25 was allowed and predicting no change gives 0.44. That supports a large change's direction, and not its size. The other quantities are unchecked. No measured shift was compared for Ge. No measured shift was compared for Sn.", "limits": "There is no silicon channel, gate metal or fixed charge, and the layer was put at the interface by hand. The potentials have no explicit long-range electrostatics. PET-MAD's energies favour large dipoles more than r²SCAN's do, so it probably exaggerates differences between layers. The slab's free faces can set its gap. The melt's height is fixed by an assumed volume for each oxide, which the added thickness mostly repeats.", "note": "This is one small glass. Its step scatters from glass to glass by 0.6 to 1.2 V, depending on the layer, so only the mean of many is a prediction. A state's shares are as the DFT code divides it among the atoms, and another division would give other shares.", "zero_of_the_shifts": "The blank only adds HfO₂ to HfO₂, which should shift nothing, yet its vacuum step lies 0.26 ± 0.05 V from that of the stack with no layer, for an unknown cause. So the zero of these shifts is unsure by about that much, and those from the blank were mostly more negative than the measured ones.", "threshold_shift_of_all_cells_V": {"mean": 0.03, "standard_error": 0.074, "cells": 123, "mean_from_the_stack_with_no_layer": 0.295}, "r2SCAN": {"vacuum_step_hafnia_less_silica_eV": -0.792, "slab_gap_eV": 2.642, "highest_filled_state_shares": {"O": 0.96, "Si": 0.0, "Hf": 0.04, "Ge": 0.0, "Sn": 0.0}, "lowest_empty_state_shares": {"O": 0.59, "Si": 0.02, "Hf": 0.06, "Ge": 0.03, "Sn": 0.3}, "threshold_shift_V": -0.848, "largest_force_left_eV_per_angstrom": 0.082, "dopants": {"Ge": {"effective_coordination_number": 3.97, "oxygen_bond_angstrom": 1.754, "share_of_its_oxygens_on_Si": 0.38, "share_of_its_oxygens_on_Hf": 0.25}, "Sn": {"effective_coordination_number": 4.83, "oxygen_bond_angstrom": 2.021, "share_of_its_oxygens_on_Si": 0.27, "share_of_its_oxygens_on_Hf": 0.62}}, "Si_O_Si_bridges": 43, "oxygens_on_one_Si": 10, "O_O_bonds": 0}, "HSE06_on_that_structure": {"vacuum_step_hafnia_less_silica_eV": -0.846, "slab_gap_eV": 3.68}, "structure_from_the_learned_potentials": {"cell_angstrom": [10.5, 10.5, 29.0], "elements": "O O Si O Si O Si O O O O Si O Si O O Si O O O O O O Si O O O O Si O O O Si Si Si O O Si O O Si O Si O O Si Si O O Si O Si Si O Si Si O O O O O O O O O O O Si O O Si Si O O Hf Hf O O O Hf Hf O O O O Hf Hf O Hf O Hf Hf O O O O O O O Hf Hf O O O O O O O O O Hf Hf O O O Hf Hf O O Hf O Hf O O O O Hf O Hf Hf O Hf Hf O O O O O Hf O Hf O O O O O O O O Ge O Sn Ge O O Sn Sn O O O O Sn O O Sn Sn O O", "tags": "000011001110110101010000001100001000010110110011101011110100011001001010111221221112122122212111212211112111122112121222212221112221122212121221111111111111111111111111", "positions_angstrom": [[2.664, 7.051, 7.328], [5.564, 3.476, 7.799], [6.219, 0.589, 6.829], [2.446, 10.055, 8.739], [6.776, 5.494, 11.484], [7.745, 10.031, 9.865], [6.163, 3.412, 6.298], [1.375, 8.033, 5.295], [4.692, 2.46, 12.507], [8.907, 8.201, 11.245], [10.201, 9.881, 13.053], [8.824, 4.387, 7.116], [5.258, 6.001, 11.731], [5.537, 2.795, 11.191], [7.292, 1.156, 7.941], [0.243, 6.337, 11.822], [5.41, 6.345, 5.805], [4.054, 7.17, 9.68], [6.736, 7.254, 5.496], [0.191, 10.346, 10.108], [0.376, 8.959, 7.546], [8.032, 5.595, 7.796], [9.531, 3.603, 8.357], [0.558, 3.048, 8.379], [3.46, 4.846, 8.377], [6.916, 9.828, 6.094], [7.17, 6.181, 10.06], [6.186, 1.562, 10.376], [0.179, 8.973, 5.948], [4.008, 6.889, 5.111], [3.392, 2.081, 8.399], [5.607, 4.732, 5.481], [0.918, 5.962, 13.256], [7.649, 8.38, 6.286], [3.836, 6.4, 8.255], [9.908, 4.815, 5.976], [5.872, 1.86, 5.832], [0.476, 10.496, 11.737], [5.21, 6.528, 7.404], [1.015, 8.066, 10.035], [10.057, 2.589, 10.925], [7.77, 8.082, 7.897], [4.792, 7.441, 11.117], [9.6, 6.656, 9.36], [9.162, 8.438, 5.649], [3.307, 0.58, 7.777], [8.081, 6.756, 8.835], [0.219, 1.569, 11.99], [7.395, 10.075, 12.472], [0.934, 4.253, 5.87], [2.079, 4.832, 13.123], [4.21, 3.451, 8.663], [7.525, 1.088, 9.56], [8.488, 2.129, 14.135], [0.998, 9.365, 9.03], [7.544, 9.133, 11.187], [0.987, 2.714, 5.249], [4.513, 3.564, 10.227], [1.383, 4.032, 7.4], [1.86, 5.415, 5.237], [4.829, 0.07, 7.525], [0.835, 2.948, 9.949], [8.781, 1.92, 10.164], [2.594, 0.757, 6.322], [7.766, 3.491, 6.317], [4.574, 3.722, 15.059], [0.278, 0.039, 5.441], [2.464, 6.873, 5.708], [6.124, 8.364, 10.989], [0.528, 1.597, 7.63], [10.195, 7.332, 10.685], [1.073, 1.298, 6.1], [10.09, 1.671, 18.147], [8.068, 4.159, 15.366], [6.085, 5.204, 19.691], [2.484, 8.766, 23.468], [1.014, 8.769, 22.075], [1.986, 2.124, 19.129], [8.984, 8.777, 21.868], [2.486, 1.764, 23.468], [3.961, 8.697, 19.827], [2.05, 0.024, 16.932], [2.356, 7.737, 19.539], [1.338, 0.017, 23.889], [7.212, 8.88, 17.755], [2.485, 5.262, 23.466], [10.402, 3.515, 22.353], [7.155, 10.048, 15.306], [7.738, 5.267, 23.452], [3.783, 7.014, 23.838], [5.148, 7.016, 22.363], [1.012, 0.202, 18.839], [3.782, 0.015, 23.843], [7.693, 3.851, 19.729], [10.209, 0.326, 20.316], [5.079, 7.005, 20.219], [8.985, 1.766, 21.87], [9.418, 6.717, 17.77], [1.017, 5.264, 22.07], [5.146, 0.016, 22.365], [8.771, 1.871, 19.728], [5.668, 4.971, 17.803], [2.805, 3.906, 17.346], [10.123, 7.089, 20.213], [3.73, 8.77, 21.882], [9.764, 0.464, 15.566], [7.665, 6.585, 19.653], [4.914, 3.475, 20.208], [7.799, 10.444, 19.679], [6.26, 8.767, 22.069], [5.149, 3.515, 22.362], [9.3, 5.227, 19.567], [10.193, 3.408, 20.147], [6.262, 1.764, 22.076], [2.25, 1.867, 14.032], [10.403, 7.016, 22.351], [8.663, 8.466, 19.503], [9.035, 7.019, 23.821], [6.592, 0.014, 23.887], [7.737, 8.767, 23.454], [8.988, 5.268, 21.867], [0.973, 3.442, 18.011], [1.338, 3.516, 23.889], [9.033, 0.019, 23.831], [3.734, 1.763, 21.882], [4.842, 1.7, 17.967], [1.236, 0.834, 15.293], [5.147, 0.098, 20.169], [7.74, 1.765, 23.458], [10.4, 0.019, 22.355], [3.782, 3.512, 23.838], [0.968, 7.227, 18.313], [3.81, 1.72, 19.81], [6.262, 5.267, 22.068], [6.593, 3.52, 23.883], [1.34, 7.013, 23.884], [2.716, 9.647, 14.589], [9.033, 3.518, 23.824], [8.984, 2.342, 16.337], [3.734, 5.262, 21.882], [4.624, 3.543, 16.986], [1.016, 1.767, 22.073], [6.594, 7.018, 23.882], [2.109, 7.542, 16.739], [2.663, 10.385, 19.878], [7.747, 5.764, 12.738], [10.194, 5.429, 14.305], [3.855, 8.076, 12.256], [4.558, 9.395, 17.958], [6.819, 8.479, 16.019], [10.361, 9.02, 18.433], [3.444, 8.906, 16.344], [2.502, 8.705, 13.104], [1.553, 7.379, 13.755], [0.59, 2.622, 16.081], [8.532, 0.086, 13.966], [8.575, 4.081, 13.405], [7.568, 1.698, 17.671], [7.873, 7.248, 15.391], [1.973, 9.925, 11.974], [9.429, 4.134, 17.466], [6.279, 0.182, 18.312], [0.855, 5.277, 18.767], [5.144, 8.104, 15.644], [3.335, 3.385, 13.599], [8.977, 5.774, 16.105], [6.763, 3.838, 11.52], [9.622, 3.866, 11.777]]}, "structure_after_r2SCAN": {"cell_angstrom": [10.5, 10.5, 29.0], "elements": "O O Si O Si O Si O O O O Si O Si O O Si O O O O O O Si O O O O Si O O O Si Si Si O O Si O O Si O Si O O Si Si O O Si O Si Si O Si Si O O O O O O O O O O O Si O O Si Si O O Hf Hf O O O Hf Hf O O O O Hf Hf O Hf O Hf Hf O O O O O O O Hf Hf O O O O O O O O O Hf Hf O O O Hf Hf O O Hf O Hf O O O O Hf O Hf Hf O Hf Hf O O O O O Hf O Hf O O O O O O O O Ge O Sn Ge O O Sn Sn O O O O Sn O O Sn Sn O O", "tags": "000011001110110101010000001100001000010110110011101011110100011001001010111221221112122122212111212211112111122112121222212221112221122212121221111111111111111111111111", "positions_angstrom": [[2.664, 7.051, 7.328], [5.564, 3.476, 7.799], [6.219, 0.589, 6.829], [2.446, 10.055, 8.739], [6.84, 5.548, 11.374], [7.776, 10.02, 9.877], [6.163, 3.412, 6.298], [1.375, 8.033, 5.295], [5.128, 2.739, 12.57], [8.919, 8.184, 11.234], [10.311, 9.793, 12.887], [8.824, 4.387, 7.116], [5.311, 6.006, 11.703], [5.696, 2.882, 11.088], [7.292, 1.156, 7.941], [0.356, 6.393, 11.78], [5.41, 6.345, 5.805], [4.116, 7.186, 9.664], [6.736, 7.254, 5.496], [0.219, 10.412, 10.054], [0.376, 8.959, 7.546], [8.032, 5.595, 7.796], [9.531, 3.603, 8.357], [0.558, 3.048, 8.379], [3.46, 4.846, 8.377], [6.916, 9.828, 6.094], [7.158, 6.382, 10.024], [6.23, 1.558, 10.353], [0.179, 8.973, 5.948], [4.008, 6.889, 5.111], [3.392, 2.081, 8.399], [5.607, 4.732, 5.481], [1.128, 6.189, 13.19], [7.649, 8.38, 6.286], [3.836, 6.4, 8.255], [9.908, 4.815, 5.976], [5.872, 1.86, 5.832], [0.57, 10.538, 11.66], [5.21, 6.528, 7.404], [1.026, 8.121, 10.027], [10.071, 2.613, 10.912], [7.77, 8.082, 7.897], [4.851, 7.471, 11.109], [9.643, 6.646, 9.353], [9.162, 8.438, 5.649], [3.307, 0.58, 7.777], [8.132, 6.782, 8.808], [0.177, 1.578, 12.009], [7.597, 10.199, 12.502], [0.934, 4.253, 5.87], [2.366, 5.158, 13.079], [4.21, 3.451, 8.663], [7.564, 1.073, 9.551], [8.734, 2.374, 14.102], [0.997, 9.394, 9.006], [7.607, 9.185, 11.252], [0.987, 2.714, 5.249], [4.481, 3.505, 10.237], [1.383, 4.032, 7.4], [1.86, 5.415, 5.237], [4.829, 0.07, 7.525], [0.859, 2.926, 9.939], [8.812, 1.92, 10.155], [2.594, 0.757, 6.322], [7.766, 3.491, 6.317], [4.989, 4.234, 14.889], [0.278, 0.039, 5.441], [2.464, 6.873, 5.708], [6.149, 8.454, 11.144], [0.528, 1.597, 7.63], [10.223, 7.365, 10.671], [1.073, 1.298, 6.1], [10.694, 2.055, 17.966], [8.377, 4.42, 15.367], [6.679, 5.718, 19.492], [3.125, 9.273, 23.26], [1.654, 9.276, 21.866], [2.562, 2.545, 18.924], [9.625, 9.284, 21.659], [3.127, 2.271, 23.259], [4.548, 9.224, 19.617], [2.646, 0.43, 16.763], [2.862, 8.508, 19.109], [1.979, 0.524, 23.68], [7.692, 9.242, 17.697], [3.126, 5.769, 23.257], [11.043, 4.022, 22.144], [7.67, 10.39, 15.341], [8.38, 5.775, 23.244], [4.424, 7.522, 23.63], [5.789, 7.524, 22.154], [1.656, 0.59, 18.686], [4.423, 0.522, 23.635], [8.302, 4.35, 19.541], [10.826, 0.773, 20.122], [5.645, 7.516, 19.994], [9.626, 2.274, 21.662], [9.931, 7.114, 17.566], [1.658, 5.772, 21.861], [5.787, 0.523, 22.156], [9.392, 2.321, 19.544], [6.312, 5.511, 17.585], [3.435, 4.365, 17.264], [10.752, 7.583, 20.0], [4.371, 9.277, 21.674], [10.328, 0.843, 15.278], [8.267, 7.079, 19.525], [5.53, 3.994, 19.992], [8.396, 10.918, 19.5], [6.901, 9.275, 21.86], [5.79, 4.023, 22.154], [9.899, 5.705, 19.418], [10.825, 3.875, 19.924], [6.903, 2.272, 21.867], [2.643, 2.234, 13.738], [11.044, 7.524, 22.142], [9.247, 8.958, 19.366], [9.676, 7.527, 23.612], [7.233, 0.522, 23.678], [8.378, 9.275, 23.246], [9.629, 5.776, 21.659], [1.56, 3.889, 17.849], [1.979, 4.024, 23.68], [9.674, 0.526, 23.622], [4.375, 2.27, 21.673], [5.455, 2.204, 17.754], [1.776, 1.244, 15.133], [5.763, 0.599, 19.945], [8.381, 2.272, 23.25], [11.041, 0.526, 22.147], [4.423, 4.019, 23.63], [1.458, 7.687, 18.042], [4.406, 2.241, 19.595], [6.903, 5.775, 21.86], [7.234, 4.027, 23.675], [1.982, 7.521, 23.675], [3.066, 9.925, 14.415], [9.674, 4.025, 23.615], [9.541, 2.674, 16.197], [4.375, 5.77, 21.673], [5.238, 4.064, 16.806], [1.657, 2.275, 21.865], [7.235, 7.526, 23.673], [2.618, 7.895, 16.465], [3.303, 10.935, 19.782], [7.769, 5.785, 12.669], [10.421, 5.61, 14.22], [3.839, 8.048, 12.202], [5.113, 9.911, 17.729], [7.262, 8.799, 15.981], [10.861, 9.484, 18.196], [3.932, 9.3, 16.183], [2.631, 8.91, 13.043], [1.589, 7.661, 13.696], [1.181, 3.008, 15.926], [8.891, 0.34, 13.849], [8.811, 4.298, 13.395], [8.164, 2.123, 17.542], [8.241, 7.528, 15.305], [2.115, 10.115, 11.886], [10.005, 4.504, 17.269], [6.862, 0.636, 18.129], [1.426, 5.755, 18.549], [5.606, 8.468, 15.506], [3.736, 3.796, 13.475], [9.33, 6.059, 16.029], [6.915, 3.957, 11.078], [9.704, 3.939, 11.714]]}, "run_times": ["melt and quench of 2 cells with the learned potential PET-MAD, 64 runs (168 atoms): 3,478 to 8,667 s each on 4 vCPUs (AMD EPYC).", "r²SCAN relaxation, 128 runs (168 atoms): 98 to 833 s each on 16 vCPUs (AMD EPYC, Intel Xeon).", "HSE06 single point, 4 runs (168 atoms): 520 to 907 s each on 16 vCPUs (AMD EPYC, Intel Xeon)."]}